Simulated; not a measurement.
{"formula": "RbCeNiF6", "space_group": "P-31c", "property": "orbital make-up of the electronic states", "method": {"name": "r²SCAN+U (U = 1 eV on Ce and 2.4 eV on Ni), with Löwdin's projections of the states", "program": "dft", "known_error": "We haven't tested it with a U on an f shell, and without a U another choice of orbitals often changes a share by 10 to 60% of itself, and typically moves a centre by 0.1 eV, or by 0.3 for an early metal's d and 0.7 for a metal's p."}, "notes": ["The DFT code projects the states on free atoms' orbitals, made orthogonal by Löwdin's method, and our own script averages over energy, so counts and shares are approximate.", "A shell's centre is the mean energy of the middle 80% of its filled states, over all its element's atoms, and its marks are the means around their 10% and 90% points. Its count includes its share of the bonds, so a formally empty shell has one too.", "What a shell has below the lowest energy that is counted, as in the 2s bands of N, O and F, is left out, so its count can be short.", "Energies are from the valence-band top, and states are counted down to −12 eV, or −17 for Rb 4p. A shell may have gaps between its marks, so its centre is a mean and needn't be a level. Weight in a distant band can pull a mark far out, and the centre too.", "The U lowers the filled states of the shell that it acts on and raises the empty ones, so these figures depend on its size.", "The shares of the highest filled and the lowest empty state are means over any states that are degenerate with them. Those within 0.3 eV can differ, since a flatter band nearby can outweigh that state.", "The rest of the states lies in shells that aren't named, such as most elements' outer s, or in no orbital, as between the atoms. Most metals' empty p shells aren't projected on, so their neighbours' counts and shares take in part of that weight.", "The d shell of Ce is wide enough to take in part of the neighbours' states, so its weight in the filled states can be too high.", "These states are calculated without spin–orbit coupling, which would split Ce 4f and Rb 4p.", "The remaining notes are on the crystal's structure and ground state.", "In our tests on five chlorides and bromides, the gap in r²SCAN with a U was up to 1.5 eV too narrow. We have tested no fluoride, whose gap may be several eV too narrow.", "r²SCAN+U can choose the wrong magnetic order, or give one to a crystal that really has none."], "caution": "The crystal's structure or ground state is in some doubt; see the notes after the results.", "structure": {"cell": {"a": 5.839, "c": 11.675}, "sites": [["Rb", "2b", 0, 0, 0], ["Ce", "2c", "1/3", "2/3", 0.25], ["Ni", "2d", "2/3", "1/3", 0.25], ["F", "12i", 0.0369, 0.3912, 0.6527]], "relaxed_in": "r²SCAN+U (U = 1 eV on Ce and 2.4 eV on Ni)", "starting_structure": "a calculated one from the Alexandria database"}, "values": {"filled_shells": {"Rb 4p": {"electrons_per_atom": 6.0, "centre_eV": -10.65, "lower_mark_eV": -10.7, "upper_mark_eV": -10.5}, "Ce 5d": {"electrons_per_atom": 0.9, "centre_eV": -6.03, "lower_mark_eV": -6.9, "upper_mark_eV": -4.8}, "Ce 4f": {"electrons_per_atom": 1.2, "centre_eV": -0.41, "lower_mark_eV": -4.8, "upper_mark_eV": 0.0}, "Ni 3d": {"electrons_per_atom": 8.1, "centre_eV": -4.43, "lower_mark_eV": -7.2, "upper_mark_eV": -3.1}, "F 2p": {"electrons_per_atom": 5.6, "centre_eV": -5.41, "lower_mark_eV": -6.7, "upper_mark_eV": -4.2}}, "shares_within_0.3_eV_of_the_valence_band_top_percent": {"Ce 4f": 100}, "shares_within_0.3_eV_of_the_conduction_band_bottom_percent": {"Ce 4f": 59, "Ni 3d": 34, "F 2p": 5, "Ce 5d": 1, "the rest": 1}, "shares_of_the_highest_filled_state_percent": {"Ce 4f": 100}, "shares_of_the_lowest_empty_state_percent": {"Ce 4f": 96, "F 2p": 2, "Ce 5d": 1, "the rest": 1}, "other_spins_edge_below_the_valence_band_top_eV": 3.05, "other_spins_edge_above_the_conduction_band_bottom_eV": 0.12, "top_and_bottom_have_opposite_spins": false}, "ground_state": {"method": "r²SCAN+U", "program": "dft", "energy_above_hull_meV_per_atom": 132, "magnetic_order": "ferromagnetic", "kind_of_order_is_decided_in_this_method": false}, "notes_on_the_results": {"notes": ["The highest energy at which Rb 4p holds most of the states is −10.58 eV, and the next band begins 3.00 eV above that.", "The remaining notes are on the crystal's structure and ground state.", "The magnetic order is undecided, since the lowest states are too close to rank with confidence.", "The electrons with a U may settle in several states, and this is the lowest that a search found in this cell."]}, "run_times": {"this_property": ["r²SCAN+U single point with density of states (18 atoms, 75 k-points, 605-point k-mesh for the density of states, spin-polarised): 1.7 min on 16 vCPUs (Intel Xeon)."]}}